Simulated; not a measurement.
{"material": "amorphous Al₀.₅Zr₀.₅O₁.₂₇N₀.₃₂ on monolayer MoTe₂", "family": "amorphous insulators on monolayer channels", "design": {"channel": "MoTe2", "host": "Al", "guest": "Zr", "share": 0.5, "nitrogen": 0.2}, "what": "one periodic stack of amorphous Al₀.₅Zr₀.₅O₁.₂₇N₀.₃₂ and monolayer MoTe₂, with two interfaces", "formula": "Al30Mo12Zr30H8N20O79Te24", "method": "A stack is periodic, with one perfect trigonal prismatic sheet of 12 formula units between the two faces of a film of the insulator. The film was melted and quenched alone by the learned potential PET-MAD, with every mass set to 25 u, and four hydrogens on each face, which extra anions balance (two H₂O in an oxide). Restraints kept it within 21 Å, the anions apart, and each hydrogen on an anion near its face. That potential, with D3's dispersion, laid the sheet on the film and set the stack's height. Then r²SCAN+rVV10 relaxed its atoms for up to about eight steps at Γ, and r²SCAN at one other k-point lined up the sheet and the film's middle by the potentials at their atoms. The insulator's edges are medians over 6 cells of the glass alone, which PET-MAD quenched and r²SCAN relaxed. They are from PBE0 with 1/ε∞ of exact exchange, in one snapshot of PET-MAD's zero-point and 300 K vibrations. The sheet is cut from the 2H crystal, as r²SCAN+rVV10 relaxes that. Its edges are the free sheet's in HSE06, each moved as spin–orbit coupling moves r²SCAN's. The code is our DFT code, but for the crystal, the spin–orbit shifts and the glass's ε∞, which are VASP's.", "check_against_measurements": {"summary": "This method failed its check, against 20 barriers for holes by photoemission on MoS₂ and WS₂ of one or more layers. A change of insulator was 1.31 eV off (root mean square), where 0.5 was allowed and predicting no change gives 1.28. The values were 1.0 eV off, and the worst, one each of TiO₂ and ZnO, 2.5 eV. Three changes of channel on silica were 0.95 eV off, against 0.57. Six conduction edges by internal photoemission were from 0.4 eV too low to 1.4 eV too high. These figures are from before hydrogen was tethered to the anions in the melt. The channel's gap, which the barrier for electrons subtracts, is unchecked, as are the density, the permittivity and the bonds.", "properties": {}}, "caveats": ["The barriers rest on the dipoles of the film's faces, which the potential and the assumed amount of hydrogen set, and the standard errors leave that out. The potential feels no long-range field, and nothing keeps a film unpolarised. So a stack's barriers are for the film's middle, between faces whose own can differ by 2 eV. An insulator that is grown on a sheet may meet it quite differently, and its screening of the sheet's gap isn't included.", "A stack has a gap if r²SCAN gives it over 0.3 eV at its one k-point. The others are averaged in, and the mean is unsound if they are the majority.", "By our own rule, a cell is partly crystallised if its cations' strongest Bragg peak is over half a perfect crystal's. Glassy ones have 0.15 to 0.4 of it, and some lie between.", "The hybrid's gaps of these glasses can miss those of real films by about 2 eV either way. Silica's is 9.9 eV against a measured 8.9 (Afanas'ev and Stesmans, 2000).", "The quick quench leaves defects in some films, such as molecules of water, or silicon with under four anions."], "this_stack": {"electron_barrier_ev": 1.283, "hole_barrier_ev": 2.265, "r2scan_gap_at_one_k_point_ev": 1.5}, "mean_of_all_stacks": {"electron_barrier_ev": 1.248, "hole_barrier_ev": 2.3, "percent_with_a_gap": 93.75}, "partly_crystallised": false, "strongest_bragg_peak_of_the_cations": 0.212, "closest_pair_across_without_hydrogen": {"atoms": "Te–O", "angstrom": 3.04}, "hydrogens_on_no_anion": 0, "oxygens_with_two_or_more_hydrogens": 0, "quench_ps": 14.1, "structure_from_learned_potential": {"lattice_angstrom": [[12.271, 0.0, 0.0], [-6.135, 10.627, 0.0], [0.0, 0.0, 25.469]], "sites_fractional": [["Mo", 0.1807, 0.6629, 0.0694], ["Te", 0.847, 0.3297, 0.9997], ["Te", 0.8471, 0.3275, 0.141], ["Mo", 0.346, 0.9946, 0.0702], ["Te", 0.012, 0.6615, 0.9999], ["Te", 0.0162, 0.6632, 0.1407], ["Mo", 0.1794, 0.1623, 0.0702], ["Te", 0.8463, 0.8293, 0.0008], ["Te", 0.8472, 0.8294, 0.1413], ["Mo", 0.3479, 0.4966, 0.0685], ["Te", 0.0123, 0.1615, 0.9997], ["Te", 0.0141, 0.1637, 0.1411], ["Mo", 0.5134, 0.8292, 0.0699], ["Te", 0.1793, 0.4954, 0.9989], ["Te", 0.1825, 0.4966, 0.139], ["Mo", 0.5096, 0.3255, 0.0714], ["Te", 0.1792, 0.9946, 0.9998], ["Te", 0.18, 0.996, 0.1407], ["Mo", 0.6796, 0.663, 0.0715], ["Te", 0.3461, 0.3272, 0.9991], ["Te", 0.3443, 0.3305, 0.1401], ["Mo", 0.8467, 0.9962, 0.0709], ["Te", 0.5159, 0.6639, 0.9988], ["Te", 0.5113, 0.6616, 0.1404], ["Mo", 0.6807, 0.1627, 0.0698], ["Te", 0.3475, 0.8292, 0.9988], ["Te", 0.3463, 0.8282, 0.1406], ["Mo", 0.8486, 0.4951, 0.0715], ["Te", 0.5124, 0.1613, 0.9998], ["Te", 0.5134, 0.16, 0.1404], ["Mo", 0.0133, 0.8287, 0.0705], ["Te", 0.6782, 0.4913, 0.0037], ["Te", 0.6788, 0.4941, 0.1417], ["Mo", 0.0132, 0.329, 0.07], ["Te", 0.6808, 0.9957, 0.9996], ["Te", 0.6792, 0.9959, 0.1406], ["O", 0.8564, 0.4948, 0.8366], ["O", 0.2309, 0.9292, 0.2832], ["Al", 0.6382, 0.9259, 0.5495], ["O", 0.0977, 0.7917, 0.6419], ["O", 0.7357, 0.6309, 0.8914], ["O", 0.4359, 0.9794, 0.5011], ["Al", 0.1565, 0.4588, 0.524], ["Al", 0.3983, 0.8976, 0.5609], ["Al", 0.486, 0.0163, 0.6819], ["O", 0.1349, 0.3574, 0.3532], ["Al", 0.9244, 0.7075, 0.6395], ["Zr", 0.7825, 0.1737, 0.7134], ["N", 0.4746, 0.5498, 0.751], ["N", 0.6077, 0.9834, 0.7102], ["N", 0.0506, 0.7572, 0.4591], ["Al", 0.1173, 0.6716, 0.582], ["Al", 0.5603, 0.9451, 0.3522], ["N", 0.1753, 0.0309, 0.6933], ["O", 0.3398, 0.8818, 0.7007], ["O", 0.0301, 0.7371, 0.7843], ["Al", 0.9595, 0.3764, 0.6079], ["Zr", 0.4181, 0.1986, 0.4106], ["Al", 0.7321, 0.5215, 0.8378], ["O", 0.961, 0.7558, 0.3325], ["O", 0.4258, 0.7657, 0.7731], ["O", 0.5116, 0.3853, 0.4358], ["N", 0.7513, 0.6544, 0.7945], ["Al", 0.9874, 0.7848, 0.518], ["O", 0.3934, 0.8446, 0.3383], ["N", 0.4022, 0.6358, 0.3807], ["O", 0.6384, 0.4465, 0.7249], ["O", 0.7962, 0.0757, 0.7841], ["O", 0.4331, 0.0279, 0.4082], ["O", 0.5373, 0.0665, 0.3129], ["N", 0.9539, 0.3018, 0.6736], ["Zr", 0.0554, 0.2026, 0.6618], ["O", 0.889, 0.3726, 0.3352], ["Zr", 0.5949, 0.7069, 0.3765], ["N", 0.775, 0.5597, 0.6277], ["O", 0.9329, 0.7841, 0.7067], ["O", 0.2121, 0.4493, 0.7041], ["Zr", 0.9811, 0.5515, 0.7809], ["Zr", 0.6111, 0.1941, 0.5812], ["Zr", 0.7366, 0.3996, 0.6736], ["Al", 0.9238, 0.0534, 0.7647], ["Zr", 0.2664, 0.8991, 0.4566], ["O", 0.5821, 0.6573, 0.5729], ["O", 0.9683, 0.6691, 0.5665], ["O", 0.0757, 0.5405, 0.6269], ["O", 0.6943, 0.2051, 0.6537], ["Al", 0.079, 0.4906, 0.6952], ["O", 0.4394, 0.4141, 0.5426], ["O", 0.9636, 0.9428, 0.7889], ["O", 0.7944, 0.8442, 0.4012], ["Zr", 0.1425, 0.9826, 0.613], ["Al", 0.291, 0.3613, 0.5764], ["N", 0.4196, 0.6876, 0.6626], ["O", 0.9435, 0.1477, 0.3829], ["N", 0.0636, 0.0126, 0.4099], ["Zr", 0.2636, 0.6746, 0.3707], ["Zr", 0.7672, 0.5646, 0.3244], ["O", 0.553, 0.9361, 0.8754], ["O", 0.8924, 0.5533, 0.2627], ["O", 0.7312, 0.2909, 0.7469], ["Zr", 0.6837, 0.2395, 0.3348], ["O", 0.7843, 0.5659, 0.4002], ["Al", 0.38, 0.5272, 0.6909], ["Zr", 0.4071, 0.4056, 0.8117], ["O", 0.8366, 0.7734, 0.5094], ["Al", 0.4798, 0.6684, 0.7977], ["O", 0.2347, 0.8212, 0.558], ["Zr", 0.5878, 0.4919, 0.6002], ["Zr", 0.9979, 0.3453, 0.3935], ["N", 0.5729, 0.3765, 0.8358], ["O", 0.4431, 0.4534, 0.6504], ["O", 0.2232, 0.2836, 0.5152], ["N", 0.558, 0.633, 0.4577], ["O", 0.112, 0.5796, 0.5236], ["Al", 0.952, 0.2311, 0.5063], ["O", 0.3019, 0.7538, 0.4437], ["O", 0.3613, 0.1782, 0.2312], ["Zr", 0.4424, 0.7175, 0.4663], ["O", 0.7328, 0.9132, 0.5013], ["O", 0.5824, 0.8714, 0.417], ["O", 0.8167, 0.182, 0.4645], ["Al", 0.856, 0.8636, 0.6783], ["N", 0.6248, 0.2618, 0.4038], ["Al", 0.9936, 0.5004, 0.2904], ["Al", 0.3658, 0.9784, 0.3385], ["O", 0.9609, 0.0908, 0.4955], ["O", 0.5025, 0.5835, 0.8522], ["Zr", 0.5553, 0.2402, 0.7735], ["Al", 0.2588, 0.0868, 0.2804], ["Al", 0.8251, 0.5156, 0.557], ["O", 0.353, 0.1283, 0.3393], ["O", 0.6959, 0.0835, 0.3815], ["O", 0.2723, 0.2601, 0.4157], ["O", 0.6338, 0.8035, 0.8171], ["O", 0.5483, 0.093, 0.8034], ["Zr", 0.144, 0.1055, 0.4806], ["Zr", 0.6897, 0.4156, 0.4548], ["O", 0.6927, 0.53, 0.526], ["O", 0.2348, 0.2697, 0.6342], ["N", 0.4701, 0.7959, 0.5498], ["O", 0.8202, 0.3822, 0.59], ["Al", 0.6684, 0.6939, 0.8458], ["O", 0.6296, 0.8621, 0.3203], ["Zr", 0.6132, 0.8404, 0.6673], ["O", 0.0766, 0.5429, 0.409], ["Zr", 0.1639, 0.8546, 0.7235], ["O", 0.8709, 0.4934, 0.4896], ["Zr", 0.3863, 0.2355, 0.6624], ["O", 0.6506, 0.6273, 0.321], ["O", 0.0392, 0.431, 0.2433], ["O", 0.8824, 0.0172, 0.6958], ["N", 0.0776, 0.1964, 0.7498], ["Al", 0.0301, 0.594, 0.4661], ["Zr", 0.6092, 0.1179, 0.4626], ["O", 0.3736, 0.2655, 0.7506], ["O", 0.7294, 0.9255, 0.6036], ["O", 0.0194, 0.0692, 0.6076], ["Zr", 0.5993, 0.9552, 0.7992], ["Al", 0.4293, 0.6523, 0.5892], ["Al", 0.9115, 0.7804, 0.7766], ["Zr", 0.889, 0.9466, 0.5525], ["O", 0.4769, 0.0081, 0.6123], ["O", 0.3171, 0.1119, 0.6018], ["Al", 0.1187, 0.7941, 0.3187], ["N", 0.0693, 0.9528, 0.533], ["O", 0.2808, 0.2147, 0.8423], ["O", 0.2108, 0.8621, 0.377], ["O", 0.0643, 0.3564, 0.4667], ["O", 0.3032, 0.5354, 0.4829], ["O", 0.298, 0.0836, 0.4675], ["Zr", 0.1951, 0.1055, 0.769], ["O", 0.2866, 0.505, 0.5796], ["Al", 0.1429, 0.3646, 0.7664], ["O", 0.9029, 0.8344, 0.6159], ["O", 0.9216, 0.514, 0.7078], ["N", 0.6167, 0.2598, 0.5068], ["O", 0.6679, 0.3818, 0.3044], ["O", 0.2562, 0.4211, 0.8149], ["O", 0.6594, 0.0759, 0.541], ["O", 0.1705, 0.6534, 0.7249], ["O", 0.0429, 0.429, 0.7701], ["O", 0.1203, 0.6503, 0.3101], ["Zr", 0.3822, 0.4257, 0.467], ["O", 0.4692, 0.1444, 0.7047], ["N", 0.0309, 0.3159, 0.5655], ["Zr", 0.794, 0.0089, 0.4258], ["N", 0.6941, 0.7495, 0.6967], ["O", 0.2269, 0.9681, 0.7856], ["N", 0.5605, 0.3173, 0.6229], ["Al", 0.6441, 0.5987, 0.7341], ["O", 0.1386, 0.1178, 0.294], ["Zr", 0.1185, 0.1777, 0.3615], ["Al", 0.3362, 0.7375, 0.7137], ["Al", 0.6688, 0.666, 0.5113], ["Zr", 0.9539, 0.826, 0.4047], ["H", 0.0665, 0.3737, 0.2542], ["H", 0.4435, 0.2389, 0.2438], ["H", 0.8349, 0.4932, 0.2375], ["H", 0.6304, 0.8505, 0.2831], ["H", 0.7061, 0.6024, 0.9269], ["H", 0.5512, 0.3308, 0.8713], ["H", 0.5207, 0.9884, 0.8879], ["H", 0.2359, 0.2062, 0.8744]]}, "structure_after_r2scan": {"lattice_angstrom": [[12.271, 0.0, 0.0], [-6.135, 10.627, 0.0], [0.0, 0.0, 25.469]], "sites_fractional": [["Mo", 0.2133, 0.7077, 0.0729], ["Te", 0.8804, 0.3594, 0.9995], ["Te", 0.8774, 0.3557, 0.1466], ["Mo", 0.3944, 0.0252, 0.0738], ["Te", 0.0454, 0.6911, 0.9995], ["Te", 0.0484, 0.6929, 0.1472], ["Mo", 0.213, 0.208, 0.0738], ["Te", 0.8792, 0.859, 0.0], ["Te", 0.8803, 0.8591, 0.1477], ["Mo", 0.3966, 0.5267, 0.0719], ["Te", 0.0465, 0.1921, 0.0001], ["Te", 0.0468, 0.1933, 0.1477], ["Mo", 0.531, 0.8438, 0.0729], ["Te", 0.2129, 0.5255, 0.0083], ["Te", 0.2151, 0.5262, 0.1369], ["Mo", 0.5279, 0.3403, 0.0745], ["Te", 0.2122, 0.0251, 0.0094], ["Te", 0.2104, 0.0237, 0.1375], ["Mo", 0.713, 0.7091, 0.0742], ["Te", 0.3795, 0.3576, 0.9995], ["Te", 0.379, 0.3615, 0.1471], ["Mo", 0.8957, 0.0257, 0.0738], ["Te", 0.5485, 0.6945, 0.999], ["Te", 0.5448, 0.692, 0.1469], ["Mo", 0.7126, 0.207, 0.0723], ["Te", 0.3795, 0.8594, 0.9996], ["Te", 0.3794, 0.8583, 0.1472], ["Mo", 0.8967, 0.5251, 0.0742], ["Te", 0.5446, 0.1912, 0.9997], ["Te", 0.5476, 0.1908, 0.1473], ["Mo", 0.0293, 0.8418, 0.0732], ["Te", 0.7117, 0.5232, 0.0132], ["Te", 0.7124, 0.5247, 0.1388], ["Mo", 0.0311, 0.3435, 0.0734], ["Te", 0.7142, 0.0255, 0.0084], ["Te", 0.7126, 0.0254, 0.1375], ["O", 0.8484, 0.4907, 0.8351], ["O", 0.2291, 0.9263, 0.2818], ["Al", 0.631, 0.9184, 0.5483], ["O", 0.0893, 0.7944, 0.6433], ["O", 0.7237, 0.6208, 0.8918], ["O", 0.4264, 0.9726, 0.5009], ["Al", 0.1493, 0.4461, 0.522], ["Al", 0.3902, 0.8897, 0.5604], ["Al", 0.4772, 0.0109, 0.6816], ["O", 0.1325, 0.3474, 0.3512], ["Al", 0.9174, 0.7019, 0.6394], ["Zr", 0.7723, 0.1678, 0.7134], ["N", 0.4642, 0.5426, 0.7503], ["N", 0.5986, 0.9764, 0.7094], ["N", 0.0459, 0.749, 0.458], ["Al", 0.1095, 0.6557, 0.5779], ["Al", 0.5572, 0.942, 0.3506], ["N", 0.1697, 0.0301, 0.6932], ["O", 0.3319, 0.8767, 0.7018], ["O", 0.0206, 0.7315, 0.7823], ["Al", 0.9481, 0.366, 0.6064], ["Zr", 0.4125, 0.192, 0.4103], ["Al", 0.7228, 0.5152, 0.8375], ["O", 0.9567, 0.752, 0.3317], ["O", 0.4149, 0.7576, 0.7732], ["O", 0.5055, 0.3775, 0.4354], ["N", 0.74, 0.6484, 0.7946], ["Al", 0.984, 0.7779, 0.5175], ["O", 0.3908, 0.8422, 0.3375], ["N", 0.399, 0.6371, 0.3808], ["O", 0.6301, 0.4437, 0.7228], ["O", 0.7865, 0.0685, 0.783], ["O", 0.4275, 0.0229, 0.4076], ["O", 0.5322, 0.0631, 0.312], ["N", 0.9425, 0.2937, 0.6725], ["Zr", 0.0434, 0.1938, 0.6608], ["O", 0.8861, 0.3664, 0.3336], ["Zr", 0.5906, 0.7008, 0.3748], ["N", 0.7691, 0.5533, 0.6263], ["O", 0.9174, 0.7763, 0.7061], ["O", 0.2021, 0.4426, 0.7034], ["Zr", 0.9733, 0.546, 0.7802], ["Zr", 0.5993, 0.1867, 0.5805], ["Zr", 0.7271, 0.3935, 0.6729], ["Al", 0.9143, 0.0462, 0.7636], ["Zr", 0.2594, 0.8936, 0.4555], ["O", 0.5743, 0.651, 0.5714], ["O", 0.9642, 0.6619, 0.5661], ["O", 0.0652, 0.5311, 0.6254], ["O", 0.6826, 0.1972, 0.6536], ["Al", 0.0678, 0.4831, 0.6942], ["O", 0.4333, 0.4075, 0.5422], ["O", 0.9559, 0.9375, 0.7882], ["O", 0.7868, 0.8363, 0.4002], ["Zr", 0.1331, 0.978, 0.6138], ["Al", 0.2871, 0.3569, 0.5777], ["N", 0.4088, 0.6807, 0.6615], ["O", 0.9396, 0.1399, 0.3821], ["N", 0.0583, 0.003, 0.4103], ["Zr", 0.2585, 0.6733, 0.3697], ["Zr", 0.7636, 0.5602, 0.3228], ["O", 0.556, 0.9373, 0.8756], ["O", 0.8888, 0.5457, 0.2619], ["O", 0.7205, 0.285, 0.7468], ["Zr", 0.6804, 0.2348, 0.3335], ["O", 0.7804, 0.5627, 0.399], ["Al", 0.3697, 0.5198, 0.6903], ["Zr", 0.3958, 0.3981, 0.8118], ["O", 0.8323, 0.7659, 0.5079], ["Al", 0.4695, 0.6605, 0.7975], ["O", 0.2272, 0.8068, 0.5586], ["Zr", 0.5818, 0.4877, 0.5998], ["Zr", 0.9959, 0.337, 0.3906], ["N", 0.564, 0.3698, 0.8346], ["O", 0.4293, 0.4461, 0.6475], ["O", 0.2161, 0.2789, 0.5161], ["N", 0.5521, 0.6255, 0.456], ["O", 0.104, 0.5668, 0.5205], ["Al", 0.9431, 0.2216, 0.5051], ["O", 0.2953, 0.7484, 0.4432], ["O", 0.3657, 0.1818, 0.2325], ["Zr", 0.436, 0.7089, 0.4642], ["O", 0.7249, 0.903, 0.5007], ["O", 0.5791, 0.8707, 0.4169], ["O", 0.8056, 0.1683, 0.4645], ["Al", 0.8428, 0.8551, 0.6762], ["N", 0.6219, 0.256, 0.4032], ["Al", 0.9922, 0.496, 0.2895], ["Al", 0.3614, 0.9747, 0.3374], ["O", 0.9536, 0.0822, 0.4943], ["O", 0.4908, 0.5753, 0.8517], ["Zr", 0.5441, 0.2306, 0.7739], ["Al", 0.2563, 0.0835, 0.2785], ["Al", 0.818, 0.5096, 0.5566], ["O", 0.3457, 0.1233, 0.3391], ["O", 0.6948, 0.0796, 0.3784], ["O", 0.2653, 0.2525, 0.416], ["O", 0.6233, 0.7947, 0.8173], ["O", 0.5369, 0.0829, 0.8021], ["Zr", 0.1382, 0.0994, 0.4812], ["Zr", 0.6847, 0.4102, 0.4534], ["O", 0.686, 0.5236, 0.5254], ["O", 0.2229, 0.2606, 0.6341], ["N", 0.4633, 0.7893, 0.549], ["O", 0.809, 0.3728, 0.589], ["Al", 0.6567, 0.6854, 0.8473], ["O", 0.6247, 0.8568, 0.3192], ["Zr", 0.601, 0.8331, 0.6651], ["O", 0.0711, 0.5346, 0.4069], ["Zr", 0.1569, 0.8502, 0.7236], ["O", 0.8642, 0.4871, 0.4889], ["Zr", 0.3759, 0.2285, 0.6621], ["O", 0.6429, 0.6186, 0.32], ["O", 0.0517, 0.4316, 0.2461], ["O", 0.875, 0.0095, 0.6948], ["N", 0.0668, 0.1899, 0.7489], ["Al", 0.0229, 0.5845, 0.4637], ["Zr", 0.6028, 0.1101, 0.4619], ["O", 0.3623, 0.2602, 0.7495], ["O", 0.7229, 0.9199, 0.6027], ["O", 0.009, 0.0612, 0.6063], ["Zr", 0.591, 0.9468, 0.7989], ["Al", 0.4208, 0.6448, 0.5877], ["Al", 0.9012, 0.7743, 0.7759], ["Zr", 0.8807, 0.9376, 0.5511], ["O", 0.4661, 0.0002, 0.6121], ["O", 0.3085, 0.1072, 0.6012], ["Al", 0.1144, 0.7916, 0.3169], ["N", 0.0646, 0.946, 0.5324], ["O", 0.2743, 0.2071, 0.8422], ["O", 0.2066, 0.8572, 0.3755], ["O", 0.0555, 0.3449, 0.4648], ["O", 0.2963, 0.5267, 0.4808], ["O", 0.292, 0.078, 0.4672], ["Zr", 0.1845, 0.1002, 0.7689], ["O", 0.278, 0.4981, 0.5779], ["Al", 0.1325, 0.3578, 0.7657], ["O", 0.8919, 0.8258, 0.6145], ["O", 0.9129, 0.5079, 0.7069], ["N", 0.6091, 0.2522, 0.5054], ["O", 0.6641, 0.3775, 0.304], ["O", 0.2453, 0.4137, 0.8144], ["O", 0.6487, 0.0673, 0.5409], ["O", 0.1611, 0.6467, 0.7239], ["O", 0.0319, 0.4213, 0.7684], ["O", 0.1156, 0.6477, 0.3095], ["Zr", 0.3756, 0.4165, 0.4673], ["O", 0.461, 0.1393, 0.7043], ["N", 0.021, 0.3067, 0.5642], ["Zr", 0.7874, 0.0018, 0.4245], ["N", 0.6796, 0.7406, 0.6946], ["O", 0.2178, 0.9637, 0.7853], ["N", 0.5519, 0.3122, 0.6223], ["Al", 0.634, 0.5931, 0.7339], ["O", 0.132, 0.1084, 0.2926], ["Zr", 0.114, 0.1668, 0.3606], ["Al", 0.3264, 0.7309, 0.7135], ["Al", 0.6631, 0.6602, 0.5098], ["Zr", 0.9462, 0.8167, 0.4045], ["H", 0.0901, 0.3859, 0.2599], ["H", 0.4433, 0.2459, 0.2478], ["H", 0.8301, 0.4864, 0.2367], ["H", 0.6244, 0.8437, 0.282], ["H", 0.702, 0.5924, 0.9281], ["H", 0.5437, 0.3248, 0.8703], ["H", 0.5242, 0.9884, 0.8899], ["H", 0.2317, 0.1911, 0.8754]]}, "definitions": "The barrier for holes is the channel's valence edge less the insulator's, and that for electrons is the insulator's conduction edge less the channel's. By our own rule, the glass's valence edge passes over one filled level for every 20 anions, which in oxides usually puts it 0.2 to 0.7 eV under the highest, and with nitrogen can put it further. Its conduction edge passes over up to as many empty levels that are spread over fewer than ten atoms.", "run_times": ["r²SCAN and HSE06 on the channel in our DFT code, 2 runs (3 to 12 atoms): 17 to 235 s each on 16 vCPUs (AMD EPYC, Intel Xeon).", "melt, quench and vibrations of the glass with PET-MAD, 6 runs (114 atoms): 2,313 to 2,635 s each on 4 vCPUs (AMD EPYC).", "r²SCAN relaxation of the glass in our DFT code, 6 runs (114 atoms): 119 to 658 s each on 16 vCPUs (AMD EPYC).", "levels of the glass in our DFT code, once with HSE06 and twice with dielectric-dependent PBE0, 6 runs (114 atoms): 182 to 425 s each on 16 vCPUs (AMD EPYC, Intel Xeon).", "melt and quench of the film with PET-MAD, 16 runs (167 atoms): 1,622 to 3,018 s each on 4 vCPUs (AMD EPYC, Intel Xeon).", "relaxation of the sheet on the film with PET-MAD and D3, 16 runs (203 atoms): 505 to 821 s each on 4 vCPUs (AMD EPYC).", "r²SCAN+rVV10 relaxation of the stack in our DFT code, 16 runs (203 atoms): 122 to 221 s each on 16 vCPUs (AMD EPYC, Intel Xeon)."]}